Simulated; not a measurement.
{"formula": "Y4RhSb", "space_group": "P2_1/m", "property": "plasma frequency and Fermi velocity", "method": {"name": "r²SCAN", "program": "The DFT code and BoltzTraP2 26.3.1", "known_error": "In our tests on 28 metals, its plasma frequencies missed the measured ones by 13% in the median and were mostly too high, most of all in the magnets Fe and FeSn, at 1.7 and 2.6 times the measured."}, "notes": ["BoltzTraP2 interpolated the bands from 1293 irreducible k-points. The sums over the Fermi surface are at 300 K, without spin–orbit coupling. The plasma frequency is Drude's, unscreened. All electrons are taken to have one mean free path λ, which isn't calculated. Correlations that make electrons heavier are left out."], "structure": {"cell": {"a": 6.147, "b": 6.604, "c": 8.575, "beta": 109.6}, "sites": [["Y", "2e", 0.0626, 0.25, 0.4009], ["Y", "2e", 0.1001, 0.25, 0.8882], ["Y", "4f", 0.4936, 0.5005, 0.2925], ["Rh", "2e", 0.7691, 0.25, 0.572], ["Sb", "2e", 0.6986, 0.25, 0.0452]], "relaxed_in": "r²SCAN", "starting_structure": "a calculated one from the Alexandria database"}, "values": {"plasma_frequency_eV": 1.82, "rms_fermi_velocity_1e5_m_per_s": 2.11, "resistivity_times_mean_free_path_1e-16_ohm_m2": 33.7, "lowest_plasma_frequency_eV": 1.37, "highest_plasma_frequency_eV": 2.02, "resistivity_times_mean_free_path_along_best_axis_1e-16_ohm_m2": 27.0, "resistivity_times_mean_free_path_along_worst_axis_1e-16_ohm_m2": 56.7}, "ground_state": {"method": "r²SCAN", "program": "dft", "energy_above_hull_meV_per_atom": 78, "magnetic_order": "none"}, "notes_on_the_results": {"notes": ["The plasma frequency is 2.02 eV along b, 2.00 at 4° from a and 1.37 at 4° from the normal to the ab plane, with a root mean square of 1.82. On their own k-mesh, these sums have 0.78 states per eV and atom at the Fermi level.", "The resistivity times λ is 27.0 × 10⁻¹⁶ Ω m² at 5° from a, 29.1 along b and 56.7 at 5° from the normal to the ab plane, with a harmonic mean of 33.7."]}, "run_times": {"this_property": ["r²SCAN single point with band energies, 7 runs (12 atoms, 150 k-points): from 9 s (bands at 78 k-points) to 41 s (bands at 1,293 k-points) on 16 vCPUs, summing to 2.4 min.", "BoltzTraP2, band interpolation and Boltzmann transport, 4 runs (12 atoms, 8 bands): from 3 s (78 irreducible k-points) to 10 s (1,293 irreducible k-points) on 4 vCPUs (AMD EPYC), summing to 20 s.", "Together these used 40 vCPU-minutes."]}}